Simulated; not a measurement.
{"step": "Co(CO)(NO)* → Co(CO)* + NO*", "face": "CoAl(110)", "about": "Part of a network of reactions for the thermal atomic layer deposition of CoAl on itself. The slab was cut from the crystal at rev-vdW-DF2's lattice (a = 2.839 Å), and is 6.2 Å thick, with its lowest 50% of atoms held and Al and Co outermost. It's the face that NiAl and RhAl have lowest in rev-vdW-DF2, and its surface energy is 5% above that of CoAl's own lowest, (210), at the middle of the film's range of chemical potentials. In rev-vdW-DF2's tests of this slab with Cl, CO and an adatom, a finer k-mesh than the energies' moved an energy of adsorption by up to 0.02 eV (0.8%), a wider cell (where the site was the same) by 0.006 eV (0.3%), and more held layers by 0.04 eV (1.9%), where the percentages are of those energies' mean size. The clean slab has no moment in rev-vdW-DF2, but r²SCAN+rVV10 has a magnetic state that is 41 meV an atom lower, which isn't used.", "method": "Plane-wave PAW DFT in our DFT code. rev-vdW-DF2 made the structures and vibrations, from starts that learned potentials proposed, and r²SCAN+rVV10, optB88-vdW and RPBE are single points on those structures. optB88-vdW is close kin to rev-vdW-DF2, so their agreement shows little, and RPBE has no dispersion, so it binds large fragments too weakly. A star marks what is adsorbed. Each fragment is alone in its cell on a clean face, where a film that grows is crowded and rough. Energies are electronic, with no zero-point energy unless they say so. The slab is Al32Co32, with its lowest 32 atoms held, in a cell of 0.91 nm² by 22.5 Å, with a dipole correction. Its k-mesh is 2×2 shifted for structures and 3×3 shifted for energies, which are extrapolated from a Gaussian smearing of 0.2 eV. Each energy had a search for lower electronic states. rev-vdW-DF2's also tested for a magnet, and the other methods have spin only where it found one. Wavenumbers are with the slab held still, so by the reduced mass the stretch of a bond to one of its atoms is too low, by up to about half where that atom is much the lighter. Reactants and products are each at their lowest found, and apart, from runs that aren't among those timed here. Atoms count as bonded within 1.22 times the sum of their covalent radii plus 0.1 Å, and hollows of different stacking aren't told apart.", "search": "The learned potential PET-MAD began 18 scans and 40 guesses with the bonds half made, and refined the lowest, which it also tried at 24 other places. Another learned potential climbed from 32 copies of the lowest tops. DFT tried 4 of the lowest paths, and a lower one may exist. Moves between sites and conformers are taken to be faster than the step. One calculator jumped between all these structures, which is the likely cause of any warning on its trajectory's energy.", "known_errors": ["Against 15 barriers of small molecules on Ru, Rh, Ir and NiAl, derived from measurements (three are those of functionals that match molecular beams, one of them RPBE), the mean absolute error was 0.41 eV (46% of the mean size) in rev-vdW-DF2, 0.50 (55%) in r²SCAN+rVV10, 0.35 (39%) in optB88-vdW and 0.16 (18%) in RPBE. On average rev-vdW-DF2 put the 7 from the gas 0.56 eV (77%) too low, the 5 splittings on the surface 0.29 eV (31%) too low and the 3 recombinations 0.28 eV (22%) too high. In rev-vdW-DF2, 29 differences between them of over 0.2 eV (0.87 on average) were 58% off, and 86% had the right sign. So rev-vdW-DF2 missed our pass mark (0.2 eV and 25%, with differences under 50% off and 85% right in sign). RPBE met it. Trends between faces are barely tested. No measured case had a halogen, a precursor or a large ligand, or was on Mo or a silicide.", "In all 26 whole reactions that were checked against tabulated enthalpies (of metal halides, carbonyls and RuO₄), all four methods put the way from the gaseous precursor to the film too far uphill, by a mean 1.6 to 1.9 eV a molecule (47% to 57% of the mean size). Their spread doesn't show this error, and how it's shared among the steps is unknown.", "A random 162 steps were searched again on PET-MAD alone, about three times as hard and from another seed. In rev-vdW-DF2 its top was over 0.1 eV lower (about 14% of a typical barrier) in 24, and that much higher in 11. Only 10 of the lower ones were converged saddles that lead to the products, and those were at most 0.5 eV lower.", "As a test of the program alone, VASP made r²SCAN+rVV10 single points on the same structures for 1099 steps of smaller fragments without spin. Its barriers differed from our DFT code's by a mean 0.004 eV (0.6% of their mean size), and by at most 0.03."], "outcome": "The top is a saddle that was converged on DFT's forces, with a negative curvature along its mode. DFT relaxations from its two sides gave the structures before and after it. Those could stop at 0.05 eV/Å, so either may be a shelf and no true minimum.", "top_above_the_reactants_eV": {"rev-vdW-DF2": 0.56, "optB88-vdW": 0.52, "RPBE": 0.49}, "reaction_energy_eV": {"rev-vdW-DF2": 0.44, "optB88-vdW": 0.4, "RPBE": 0.25, "signs": "agree"}, "rates": {"about": "By transition-state theory, at kT/h over the highest in free energy of the top and the two sides, with no tunnelling, diffusion or count of equivalent paths. Where two fragments meet, a constant is per site, and is to be multiplied by both coverages. The adsorbate's atoms vibrate harmonically on a rigid slab, with imaginary modes and those under 50 cm⁻¹ raised to that, which understates the entropy of what is loosely bound.", "°C": [200, 300, 400], "forward": {"rev-vdW-DF2_zero_point_change_to_the_top_eV": -0.04, "rev-vdW-DF2_prefactor_over_the_top_at_300_°C_per_s": "4.6e+12", "log10_rate_constant_per_s": {"rev-vdW-DF2": [7.1, 8.1, 8.8], "r²SCAN+rVV10": [6.3, 7.5, 8.3], "optB88-vdW": [7.5, 8.4, 9.1], "RPBE": [7.9, 8.7, 9.4], "range": [1.6, 1.2, 1.1], "range_without_RPBE": [1.2, 0.9, 0.8]}}, "backward": {"rev-vdW-DF2_zero_point_change_to_the_top_eV": -0.02, "rev-vdW-DF2_prefactor_over_the_top_at_300_°C_per_s": "6.1e+11", "log10_rate_constant_per_s": {"rev-vdW-DF2": [10.7, 10.9, 11.0], "r²SCAN+rVV10": [11.3, 11.4, 11.5], "optB88-vdW": [10.7, 10.9, 11.0], "RPBE": [9.5, 9.9, 10.1], "range": [1.8, 1.5, 1.4], "range_without_RPBE": [0.6, 0.5, 0.5]}}}, "in_rev-vdW-DF2": {"apart": {"Co(CO)(NO)*": "Co to 2 Al and 2 Co; C to 2 Al and 2 Co; N to 1 Co", "Co(CO)*": "Co to 2 Al and 2 Co; C to 1 Co", "NO*": "N to 2 Co"}, "along_the_path": {"before": {"eV_against_the_top_on_the_structures_mesh": -0.05, "parting_Co1–O5_Å": 2.05, "bonded": "Co to 2 Al and 2 Co; C to 2 Al and 2 Co; N to 2 Co"}, "top": {"eV_against_the_top_on_the_structures_mesh": 0.0, "parting_Co1–O5_Å": 2.58, "bonded": "Co to 2 Al and 2 Co; C to 2 Al and 2 Co; N to 2 Co"}, "after": {"eV_against_the_top_on_the_structures_mesh": -0.05, "parting_Co1–O5_Å": 3.3, "bonded": "Co to 2 Al and 2 Co; C to 2 Al and 2 Co; N to 2 Co"}}, "at_the_top": {"bonds_to_the_slab_Å": {"Co1–Co(s)": [2.31, 2.45], "Co1–Al(s)": [2.66, 2.66], "C2–Co(s)": [1.82, 1.93], "C2–Al(s)": [2.5, 2.5], "N4–Co(s)": [1.81, 1.81]}, "own_bonds_Å": {"Co1–O3": 2.08, "C2–O3": 1.24, "N4–O5": 1.24}, "bader_charge_e": -1.48, "bader_charges_e": {"Co1": 0.25, "C2": 0.22, "O3": -1.1, "N4": -0.37, "O5": -0.48}, "work_function_eV": {"clean": 5.0, "with_it": 5.07}, "d_band_centre_of_the_bonded_atoms_when_clean_eV": -0.72, "moment_of_the_cell_μB": 2.83, "largest_move_of_a_slab_atom_Å": 0.32, "wavenumbers_cm-1": "23 76 105 143 149 198 246 340 366 395 398 423 499 1345 1461", "structure_Å": "Co1 0.00 0.00 1.74; C2 -1.46 -2.07 1.25; O3 -1.14 -1.61 2.37; N4 1.63 2.30 1.23; O5 1.43 2.03 2.43; Al(s) -1.57 1.31 0.04; Al(s) 1.76 -1.04 0.04; Co(s) 0.92 1.31 -0.11; Co(s) -0.73 -1.03 -0.20; Al(s) 0.20 -3.41 -0.05; Al(s) -3.28 -0.95 -0.05; Co(s) -2.22 -3.14 -0.01; Co(s) 2.39 3.38 -0.01"}}, "doubts": ["Some of these results are doubtful; see the notes after them."], "notes_on_the_results": {"doubts": ["Co(CO)(NO)* has a ligand that touches its Co only by another atom than the usual C, which is 2.50 Å away.", "Co(CO)(NO)* has a moment, but r²SCAN+rVV10 would make the whole slab a magnet. So that method ran without spin, and its energy includes rev-vdW-DF2's change with spin, of -0.01 eV.", "Co(CO)* has a moment, but r²SCAN+rVV10 would make the whole slab a magnet. So that method ran without spin, and its energy includes rev-vdW-DF2's change with spin, of -0.35 eV.", "On a rigid slab the saddle has no imaginary mode, so its lowest one is left out of the rates.", "The top has a moment, but r²SCAN+rVV10 would make the whole slab a magnet. So that method ran without spin, and its energy includes rev-vdW-DF2's change with spin, of -0.56 eV."]}, "run_times": ["a search for a fragment's poses with the learned potential PET-MAD (69 atoms): 680 s on 16 vCPUs (AMD EPYC).", "a search for a step's saddles with the learned potential PET-MAD (69 atoms): 1,367 s on 16 vCPUs (AMD EPYC).", "rev-vdW-DF2 search for a saddle and its ends in our DFT code, with the learned potential PET-MAD choosing the steps, 2 runs (69 atoms): 660 to 1,674 s each on 16 vCPUs (AMD EPYC).", "rev-vdW-DF2 relaxation of a slab in our DFT code (64 atoms): 17 s on 16 vCPUs (AMD EPYC).", "rev-vdW-DF2 single point on a slab in our DFT code, with a search for lower electronic states, 4 runs (64 to 69 atoms): 11 to 441 s each on 16 vCPUs (AMD EPYC).", "r²SCAN+rVV10 single point on a slab in our DFT code, with a search for lower electronic states, 2 runs (64 to 69 atoms): 62 to 107 s each on 16 vCPUs (AMD EPYC).", "optB88-vdW single point on a slab in our DFT code, with a search for lower electronic states, 2 runs (64 to 69 atoms): 23 to 326 s each on 16 vCPUs (AMD EPYC).", "RPBE single point on a slab in our DFT code, with a search for lower electronic states, 2 runs (64 to 69 atoms): 15 to 701 s each on 16 vCPUs (AMD EPYC).", "searches for saddles and their ends with a learned potential, and not DFT (69 atoms): 30 s on one shared H100.", "rev-vdW-DF2 force constants of an adsorbate by finite differences in our DFT code (69 atoms): 599 s on 16 vCPUs (AMD EPYC)."]}